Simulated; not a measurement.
{"formula": "SrPuF5", "space_group": "C2/c", "property": "magnetic ordering temperature, exchange couplings and magnons", "method": {"name": "r²SCAN+U (U = 1 eV on Pu) fit to collinear orders' energies, with a classical Monte Carlo", "program": "The DFT code and UppASD 6.0.2", "known_error": "Our tests had too few crystals with such spins to give its error."}, "notes": ["These values belong to the calculated collinear order, which may well not be the real one, and another order would have others.", "The couplings are from the energies of collinear orders, with the relaxed crystal held. 15 runs were made, in cells of up to 28 atoms. The k-meshes have 24 to 48 points.", "The Curie–Weiss temperature is much rougher than an ordering temperature, and can have the wrong sign where couplings compete.", "With the same couplings, quantum spins S would have mean-field and Curie–Weiss temperatures (S + 1)/S times as large as these classical ones.", "With a U the couplings and magnons may still be too strong. Classical spins order too low, which can hide that in the temperature.", "The remaining notes are on the crystal's structure and ground state.", "With spin–orbit coupling a gap in r²SCAN+U is usually too narrow, so it needn't be nearer the real one than the gap without.", "r²SCAN+U can choose the wrong magnetic order, or give one to a crystal that really has none."], "caution": "Some of these results are doubtful; see the notes after them.", "values": {"neel_temperature_K": null}, "structure": {"cell": {"a": 4.386, "b": 16.21, "c": 5.812, "beta": 93.01}, "sites": [["Sr", "4e", 0, 0.1819, 0.25], ["Pu", "4e", 0, 0.4246, 0.25], ["F", "4e", 0, 0.8712, 0.25], ["F", "8f", 0.0095, 0.307, 0.9954], ["F", "8f", 0.2411, 0.4553, 0.6128]], "relaxed_in": "r²SCAN+U (U = 1 eV on Pu)", "starting_structure": "a calculated one, made by putting other elements into a structure from the Materials Project or the Crystallography Open Database and relaxing it with the learned potential PET-OMat"}, "ground_state": {"method": "r²SCAN+U", "program": "dft", "energy_above_hull_meV_per_atom": 63, "magnetic_order": "antiferromagnetic", "kind_of_order_is_decided_in_this_method": false}, "notes_on_the_results": {"notes": ["Because of the f moments of Pu, none of the figures below is given as a value.", "They are fitted to E = −Σ J e·e over pairs of unit vectors, so a positive J favours parallel spins. There are 7 couplings, out to 7.1 Å, which take in those of longer bonds. The fit has no separate term for one bond within that reach, at 5.92 Å, so its coupling is either missing or taken in by others. The fit misses the energies by 0.00 meV per spin, where those energies span 0.56 meV per spin. The spins are Pu 5.0 μB, by the orders' net moments. Spin–orbit coupling is left out, and the functional describes the f moments of Pu badly, so what follows may be far from the truth.", "The chief couplings in meV, each with the first atom's number of such neighbours and how their spins lie: Pu–Pu −0.20 (2 at 3.80 Å, opposed), +0.08 (2 at 4.39 Å, parallel), +0.01 (2 at 5.68 Å, opposed), +0.02 (2 at 5.81 Å, parallel), 0.00 (2 at 6.68 Å, opposed), 0.00 (2 at 6.78 Å, opposed), 0.00 (2 at 7.10 Å, parallel).", "All of one atom's couplings add up to: Pu +0.55 meV. In such a sum each counts as positive where it favours this order. In the model, parallel spins lie 0.35 meV per spin above this order, with the structure held.", "Cooled in UppASD, the model ends in another collinear order, 0.02 meV per spin below this order. That gain is 5.8% of the cooled state's energy. In that state the Pu–Pu pairs at 6.68 Å that are opposed in this order have a mean cosine of +1.00, and the Pu–Pu pairs at 6.78 Å that are opposed in this order have a mean cosine of +1.00.", "In a classical Monte Carlo (UppASD) the cooled state orders at 1.2 K, against 2.3 K in mean field. That state isn't the collinear order that was calculated. The Curie–Weiss temperature is −0.61 K for these classical spins.", "The remaining notes are on the crystal's structure and ground state.", "The ground state's moments on plutonium are the spins alone, without the orbital moments that spin–orbit coupling brings. The real moments on plutonium, and their order, may be quite different, or they may vanish.", "The magnetic order is undecided, since the lowest states are too close to rank with confidence.", "The gap depends on the order: in r²SCAN+U and on the same k-points, another state, with a net moment of 5.0 μB per formula unit, has a gap that is 0.16 eV narrower."]}, "run_times": {"this_property": ["r²SCAN+U single point, 2 runs (14 atoms, 48 k-points, spin-polarised): 68 to 80 s each on 4 vCPUs (Intel Xeon).", "r²SCAN+U single point, 13 runs (28 atoms, spin-polarised): from 14 s (24 k-points) to 2.6 min (36 k-points) on 16 vCPUs, summing to 12 min.", "UppASD, classical Heisenberg Monte Carlo temperature scan with the model's ground state (2 spins and 14 couplings per cell, supercells of some thousands of spins): 19 s on 16 vCPUs (Intel Xeon).", "Together these used 3.5 vCPU-hours."]}}